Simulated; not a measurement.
{"series": "a molecule that passivates one dangling bond and frees an H atom (at H98, a dangling bond on Ge, backed by two Ge and one O) in a stack of SiO₂ on Ge(001), by the molecule", "what_changes": "the molecule", "about": "These values are gathered from the members' own records, and the series may have further members that aren't given here. A pair of members is compared in the methods that have both. The methods disagree on it if two put it in opposite orders, each by more than any stated margin, and it's otherwise too close to tell if one is within that margin. Signs are counted likewise. A percentage is null where the mean size is within the margin. Agreement between methods doesn't show that they're right.", "quantities": [{"quantity": "the barrier from the start, in eV", "methods_and_checks": ["Plane-wave PAW DFT, with waves that fade out about a cutoff of 510 eV and end at 561, the one k-point (¼, ¼, ¼) and 0.01 eV of Gaussian smearing. A learned potential proposed each route, and r²SCAN and HSE06 each relaxed its ends and its elastic band, unless a member's note says otherwise. The other hybrids are single points on HSE06's path, and the other functionals on r²SCAN's. Each member has its own lowest route, so the partner atoms can differ, as well as what the series changes. A route has a start and an end. Each is this route's own local minimum, with the reactants or the products side by side, and their lowest form can lie well under it. A site alone was relaxed once from the clean stack's structure, with no search for lower forms. Against 10 measured activation energies of H₂'s reaction with dangling bonds and of the H's loss, with zero-point terms, HSE06 was 0.35 eV off on average (16% of their size). That missed our marks, but beat predicting no change between like cases. The others' mean misses were: HISS 0.36 eV (17%), r²SCAN 0.39 eV (18%). At the Si and Ge of a channel, its barriers counted from H₂ in the gas were on average 0.33 eV too low (21%), and its energies to free an H atom 0.48 eV too high (18%). Some of the measured barriers count from H₂ dissolved in the oxide, which could move that first error by 0.1 eV (6%) either way. Those are all in Si, SiGe, SiC or SiO₂, and no other material's, passivant's or step's energy was checked."], "members": [{"member": "HCl", "note": "In HSE06 and r²SCAN the H that is given off ends bonded to Ge86, and not as a free atom. In HSE06 and r²SCAN the program warned that an end may lie above its minimum, which would make the barrier from it too low. In HSE06 and r²SCAN an atom over 5 Å away moves by over 0.4 Å between the ends, so the energies may include a change in the stack itself. In HSE06 the path passes a well of at least 0.22 eV, so it is more than one step, and only one of its tops was climbed. In HSE06 the path dips at least 0.22 eV under its start on that side of the top, so the barrier from that dip is higher. In r²SCAN the path passes a well of at least 0.31 eV, so it is more than one step, and only one of its tops was climbed. In r²SCAN the path dips at least 0.31 eV under its start on that side of the top, so the barrier from that dip is higher."}, {"member": "H₂", "note": "In HSE06 and r²SCAN the H that is given off ends bonded to Ge81, and not as a free atom.", "HSE06": 0.87, "LC-ωPBE": 1.19, "r²SCAN": 0.82, "r²SCAN+rVV10": 0.83, "RPBE": 0.75}]}, {"quantity": "the reverse barrier, in eV", "methods_and_checks": ["Plane-wave PAW DFT, with waves that fade out about a cutoff of 510 eV and end at 561, the one k-point (¼, ¼, ¼) and 0.01 eV of Gaussian smearing. A learned potential proposed each route, and r²SCAN and HSE06 each relaxed its ends and its elastic band, unless a member's note says otherwise. The other hybrids are single points on HSE06's path, and the other functionals on r²SCAN's. Each member has its own lowest route, so the partner atoms can differ, as well as what the series changes. A route has a start and an end. Each is this route's own local minimum, with the reactants or the products side by side, and their lowest form can lie well under it. A site alone was relaxed once from the clean stack's structure, with no search for lower forms. Against 10 measured activation energies of H₂'s reaction with dangling bonds and of the H's loss, with zero-point terms, HSE06 was 0.35 eV off on average (16% of their size). That missed our marks, but beat predicting no change between like cases. The others' mean misses were: HISS 0.36 eV (17%), r²SCAN 0.39 eV (18%). At the Si and Ge of a channel, its barriers counted from H₂ in the gas were on average 0.33 eV too low (21%), and its energies to free an H atom 0.48 eV too high (18%). Some of the measured barriers count from H₂ dissolved in the oxide, which could move that first error by 0.1 eV (6%) either way. Those are all in Si, SiGe, SiC or SiO₂, and no other material's, passivant's or step's energy was checked."], "members": [{"member": "HCl", "note": "In HSE06 and r²SCAN the H that is given off ends bonded to Ge86, and not as a free atom. In HSE06 and r²SCAN the program warned that an end may lie above its minimum, which would make the barrier from it too low. In HSE06 and r²SCAN an atom over 5 Å away moves by over 0.4 Å between the ends, so the energies may include a change in the stack itself. In HSE06 the path passes a well of at least 0.22 eV, so it is more than one step, and only one of its tops was climbed. In HSE06 the path dips at least 0.22 eV under its start on that side of the top, so the barrier from that dip is higher. In r²SCAN the path passes a well of at least 0.31 eV, so it is more than one step, and only one of its tops was climbed. In r²SCAN the path dips at least 0.31 eV under its start on that side of the top, so the barrier from that dip is higher.", "HSE06": 0.72, "HISS": 0.95, "LC-ωPBE": 1.25, "r²SCAN": 0.67, "r²SCAN+rVV10": 0.67, "RPBE": 0.5}, {"member": "H₂O", "note": "In HSE06 and r²SCAN the step between the relaxed ends differs from its name, as Ge94–O202 is bonded at both ends. In HSE06 and r²SCAN the H that is given off ends bonded to Ge81, and not as a free atom. In HSE06 the program warned that an end may lie above its minimum, which would make the barrier from it too low. In HSE06 the path dips at least 0.06 eV under its start on that side of the top, so the barrier from that dip is higher. In r²SCAN another route's start, with the reactants placed otherwise, lies 0.09 eV under this one's, so the barrier from there is that much higher.", "HSE06": 0.27, "HISS": 0.4, "LC-ωPBE": 0.62, "r²SCAN": 0.26, "r²SCAN+rVV10": 0.26}, {"member": "NH₃", "note": "In HSE06 and r²SCAN the step between the relaxed ends differs from its name, as Ge94–N202 is bonded at both ends. In HSE06 and r²SCAN the H that is given off ends bonded to Ge86, and not as a free atom. In r²SCAN another route's start, with the reactants placed otherwise, lies 0.18 eV under this one's, so the barrier from there is that much higher.", "HSE06": 0.35, "HISS": 0.39, "LC-ωPBE": 0.45, "r²SCAN": 0.37, "r²SCAN+rVV10": 0.36}], "agreement": {"margin": 0.05, "all methods": {"on_each_member's_sign": {"agree": 3, "disagree": 0}, "on_each_pair's_order": {"agree": 2, "disagree": 1}}, "HISS against HSE06": {"on_each_member's_sign": {"agree": 3, "disagree": 0}, "on_each_pair's_order": {"agree": 2, "disagree": 0, "too_close_to_tell": 1}, "mean_difference": 0.133, "mean_absolute_difference_as_percent_of_the_mean_size": 29.9, "mean_absolute_difference_in_changes_between_members_as_percent_of_their_mean_size": 42.2}, "LC-ωPBE against HSE06": {"on_each_member's_sign": {"agree": 3, "disagree": 0}, "on_each_pair's_order": {"agree": 2, "disagree": 1}, "mean_difference": 0.327, "mean_absolute_difference_as_percent_of_the_mean_size": 73.1, "mean_absolute_difference_in_changes_between_members_as_percent_of_their_mean_size": 95.6}, "r²SCAN against HSE06": {"on_each_member's_sign": {"agree": 3, "disagree": 0}, "on_each_pair's_order": {"agree": 3, "disagree": 0}, "mean_difference": -0.0133, "mean_absolute_difference_as_percent_of_the_mean_size": 6.0, "mean_absolute_difference_in_changes_between_members_as_percent_of_their_mean_size": 15.6}, "r²SCAN+rVV10 against HSE06": {"on_each_member's_sign": {"agree": 3, "disagree": 0}, "on_each_pair's_order": {"agree": 3, "disagree": 0}, "mean_difference": -0.0167, "mean_absolute_difference_as_percent_of_the_mean_size": 5.2, "mean_absolute_difference_in_changes_between_members_as_percent_of_their_mean_size": 13.3}}}, {"quantity": "the top's height over the separated reactants, with the site neutral, any molecule in the gas and any carrier at the band edge of Ge, in eV", "methods_and_checks": ["Plane-wave PAW DFT, with waves that fade out about a cutoff of 510 eV and end at 561, the one k-point (¼, ¼, ¼) and 0.01 eV of Gaussian smearing. A learned potential proposed each route, and r²SCAN and HSE06 each relaxed its ends and its elastic band, unless a member's note says otherwise. The other hybrids are single points on HSE06's path, and the other functionals on r²SCAN's. Each member has its own lowest route, so the partner atoms can differ, as well as what the series changes. A route has a start and an end. Each is this route's own local minimum, with the reactants or the products side by side, and their lowest form can lie well under it. A site alone was relaxed once from the clean stack's structure, with no search for lower forms. Against 10 measured activation energies of H₂'s reaction with dangling bonds and of the H's loss, with zero-point terms, HSE06 was 0.35 eV off on average (16% of their size). That missed our marks, but beat predicting no change between like cases. The others' mean misses were: HISS 0.36 eV (17%), r²SCAN 0.39 eV (18%). At the Si and Ge of a channel, its barriers counted from H₂ in the gas were on average 0.33 eV too low (21%), and its energies to free an H atom 0.48 eV too high (18%). Some of the measured barriers count from H₂ dissolved in the oxide, which could move that first error by 0.1 eV (6%) either way. Those are all in Si, SiGe, SiC or SiO₂, and no other material's, passivant's or step's energy was checked."], "members": [{"member": "HCl", "note": "In HSE06 and r²SCAN the H that is given off ends bonded to Ge86, and not as a free atom. In HSE06 and r²SCAN the program warned that an end may lie above its minimum, which would make the barrier from it too low. In HSE06 and r²SCAN an atom over 5 Å away moves by over 0.4 Å between the ends, so the energies may include a change in the stack itself. In HSE06 the path passes a well of at least 0.22 eV, so it is more than one step, and only one of its tops was climbed. In HSE06 the path dips at least 0.22 eV under its start on that side of the top, so the barrier from that dip is higher. In r²SCAN the path passes a well of at least 0.31 eV, so it is more than one step, and only one of its tops was climbed. In r²SCAN the path dips at least 0.31 eV under its start on that side of the top, so the barrier from that dip is higher."}, {"member": "H₂", "note": "In HSE06 and r²SCAN the H that is given off ends bonded to Ge81, and not as a free atom.", "HSE06": 1.06, "HISS": 1.15, "r²SCAN": 0.94, "r²SCAN+rVV10": 0.85, "RPBE": 1.26}, {"member": "H₂O", "note": "In HSE06 and r²SCAN the step between the relaxed ends differs from its name, as Ge94–O202 is bonded at both ends. In HSE06 and r²SCAN the H that is given off ends bonded to Ge81, and not as a free atom. In HSE06 the program warned that an end may lie above its minimum, which would make the barrier from it too low. In HSE06 the path dips at least 0.06 eV under its start on that side of the top, so the barrier from that dip is higher. In r²SCAN another route's start, with the reactants placed otherwise, lies 0.09 eV under this one's, so the barrier from there is that much higher.", "HSE06": 1.11, "HISS": 1.14, "LC-ωPBE": 1.17, "r²SCAN": 0.79, "r²SCAN+rVV10": 0.58}, {"member": "NH₃", "note": "In HSE06 and r²SCAN the step between the relaxed ends differs from its name, as Ge94–N202 is bonded at both ends. In HSE06 and r²SCAN the H that is given off ends bonded to Ge86, and not as a free atom. In r²SCAN another route's start, with the reactants placed otherwise, lies 0.18 eV under this one's, so the barrier from there is that much higher.", "HSE06": 1.84, "HISS": 1.84, "LC-ωPBE": 1.82, "r²SCAN": 1.54, "RPBE": 2.35}]}, {"quantity": "the reaction energy between the separated reactants and products, in eV", "methods_and_checks": ["Plane-wave PAW DFT, with waves that fade out about a cutoff of 510 eV and end at 561, the one k-point (¼, ¼, ¼) and 0.01 eV of Gaussian smearing. A learned potential proposed each route, and r²SCAN and HSE06 each relaxed its ends and its elastic band, unless a member's note says otherwise. The other hybrids are single points on HSE06's path, and the other functionals on r²SCAN's. Each member has its own lowest route, so the partner atoms can differ, as well as what the series changes. A route has a start and an end. Each is this route's own local minimum, with the reactants or the products side by side, and their lowest form can lie well under it. A site alone was relaxed once from the clean stack's structure, with no search for lower forms. Against 10 measured activation energies of H₂'s reaction with dangling bonds and of the H's loss, with zero-point terms, HSE06 was 0.35 eV off on average (16% of their size). That missed our marks, but beat predicting no change between like cases. The others' mean misses were: HISS 0.36 eV (17%), r²SCAN 0.39 eV (18%). At the Si and Ge of a channel, its barriers counted from H₂ in the gas were on average 0.33 eV too low (21%), and its energies to free an H atom 0.48 eV too high (18%). Some of the measured barriers count from H₂ dissolved in the oxide, which could move that first error by 0.1 eV (6%) either way. Those are all in Si, SiGe, SiC or SiO₂, and no other material's, passivant's or step's energy was checked."], "members": [{"member": "HCl", "note": "In HSE06 and r²SCAN the H that is given off ends bonded to Ge86, and not as a free atom. In HSE06 and r²SCAN the program warned that an end may lie above its minimum, which would make the barrier from it too low. In HSE06 and r²SCAN an atom over 5 Å away moves by over 0.4 Å between the ends, so the energies may include a change in the stack itself. In HSE06 the path passes a well of at least 0.22 eV, so it is more than one step, and only one of its tops was climbed. In HSE06 the path dips at least 0.22 eV under its start on that side of the top, so the barrier from that dip is higher. In r²SCAN the path passes a well of at least 0.31 eV, so it is more than one step, and only one of its tops was climbed. In r²SCAN the path dips at least 0.31 eV under its start on that side of the top, so the barrier from that dip is higher.", "HSE06": 1.85, "LC-ωPBE": 1.61, "r²SCAN": 1.77, "r²SCAN+rVV10": 1.53, "RPBE": 2.54}, {"member": "HF", "note": "In r²SCAN the H that is given off ends bonded to Ge81, and not as a free atom. The hybrids' values are single points on r²SCAN's path. In r²SCAN another route's start, with the reactants placed otherwise, lies 0.64 eV under this one's, so the barrier from there is that much higher.", "HSE06": 1.07, "HISS": 0.93, "LC-ωPBE": 0.71, "r²SCAN": 0.96, "r²SCAN+rVV10": 0.87, "RPBE": 1.48}, {"member": "H₂", "note": "In HSE06 and r²SCAN the H that is given off ends bonded to Ge81, and not as a free atom.", "HSE06": 1.4, "LC-ωPBE": 1.15, "r²SCAN": 1.51, "r²SCAN+rVV10": 1.48, "RPBE": 1.74}]}]}